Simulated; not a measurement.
{"formula": "Hf3MnAl3Si2", "space_group": "P-62m", "property": "altermagnetism and spin splitting", "method": {"name": "r²SCAN", "program": "dft", "known_error": "Its classing of a given order agreed with a second analysis for all 137 antiferromagnets in our tests, so it is as sure as the calculated order and structure."}, "notes": ["The values leave out spin–orbit coupling.", "The remaining notes are on the crystal's structure and ground state.", "r²SCAN can give a metal moments that are too large, or that the real one lacks, and can choose the wrong order."], "values": {"is_altermagnet": false, "largest_spin_moment_within_a_sphere_μB": 1.91}, "structure": {"cell": {"a": 6.539, "c": 3.947}, "sites": [["Hf", "3f", 0.4144, 0, 0], ["Mn", "1a", 0, 0, 0], ["Al", "3g", 0.7638, 0, 0.5], ["Si", "2d", "1/3", "2/3", 0.5]], "relaxed_in": "r²SCAN", "starting_structure": "a calculated one from the Alexandria database"}, "ground_state": {"method": "r²SCAN", "program": "dft", "energy_above_hull_meV_per_atom": 94, "magnetic_order": "antiferromagnetic"}, "notes_on_the_results": {"notes": ["In the calculated order, spins are opposed in all of the Mn–Mn pairs at 3.95 Å. The real crystal's pattern can be another.", "It isn't an altermagnet, since a translation takes one spin's atoms to the other's, which makes the two spins' bands the same at every k-point. None of the orders that were searched is one.", "The remaining notes are on the crystal's structure and ground state.", "Spin–orbit coupling takes the ground state's density of states at the Fermi level from 0.39 to 0.48 per eV per atom."]}}